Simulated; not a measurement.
{"step": "CH2C(O)CHC(O)O* → CH2C(O)CHCO* + O*", "face": "Pt(111)", "about": "Part of a network of reactions for the thermal atomic layer deposition of Pt on itself. The slab was cut from the crystal at rev-vdW-DF2's lattice (a = 3.954 Å), and is 6.8 Å thick, with its lowest 50% of atoms held. In rev-vdW-DF2's tests of this slab with Cl, CO and an adatom, a finer k-mesh than the energies' moved an energy of adsorption by up to 0.02 eV (1.5%), a wider cell (where the site was the same) by 0.03 eV (1.7%), and more held layers by 0.04 eV (2.7%), where the percentages are of those energies' mean size.", "method": "Plane-wave PAW DFT in our DFT code. rev-vdW-DF2 made the structures and vibrations, from starts that learned potentials proposed, and r²SCAN+rVV10, optB88-vdW and RPBE are single points on those structures. optB88-vdW is close kin to rev-vdW-DF2, so their agreement shows little, and RPBE has no dispersion, so it binds large fragments too weakly. A star marks what is adsorbed. Each fragment is alone in its cell on a clean face, where a film that grows is crowded and rough. Energies are electronic, with no zero-point energy unless they say so. The slab is Pt76, with its lowest 38 atoms held, in a cell of 1.29 nm² by 22.5 Å, with a dipole correction. Its k-mesh is 2×2 shifted for structures and 3×3 shifted for energies, which are extrapolated from a Gaussian smearing of 0.2 eV. Each energy had a search for lower electronic states. rev-vdW-DF2's also tested for a magnet, and the other methods have spin only where it found one. Wavenumbers are with the slab held still, so by the reduced mass the stretch of a bond to one of its atoms is too low, by up to about half where that atom is much the lighter. Reactants and products are each at their lowest found, and apart, from runs that aren't among those timed here. Atoms count as bonded within 1.22 times the sum of their covalent radii plus 0.1 Å, and hollows of different stacking aren't told apart.", "search": "The learned potential PET-MAD began 18 scans and 40 guesses with the bonds half made, and refined the lowest, which it also tried at 24 other places. Another learned potential climbed from 32 copies of the lowest tops. DFT tried 2 of the lowest paths, and a lower one may exist. Moves between sites and conformers are taken to be faster than the step. One calculator jumped between all these structures, which is the likely cause of any warning on its trajectory's energy.", "known_errors": ["Against 15 barriers of small molecules on Ru, Rh, Ir and NiAl, derived from measurements (three are those of functionals that match molecular beams, one of them RPBE), the mean absolute error was 0.41 eV (46% of the mean size) in rev-vdW-DF2, 0.50 (55%) in r²SCAN+rVV10, 0.35 (39%) in optB88-vdW and 0.16 (18%) in RPBE. On average rev-vdW-DF2 put the 7 from the gas 0.56 eV (77%) too low, the 5 splittings on the surface 0.29 eV (31%) too low and the 3 recombinations 0.28 eV (22%) too high. In rev-vdW-DF2, 29 differences between them of over 0.2 eV (0.87 on average) were 58% off, and 86% had the right sign. So rev-vdW-DF2 missed our pass mark (0.2 eV and 25%, with differences under 50% off and 85% right in sign). RPBE met it. Trends between faces are barely tested. No measured case had a halogen, a precursor or a large ligand, or was on Mo or a silicide.", "A random 162 steps were searched again on PET-MAD alone, about three times as hard and from another seed. In rev-vdW-DF2 its top was over 0.1 eV lower (about 14% of a typical barrier) in 24, and that much higher in 11. Only 10 of the lower ones were converged saddles that lead to the products, and those were at most 0.5 eV lower.", "As a test of the program alone, VASP made r²SCAN+rVV10 single points on the same structures for 1099 steps of smaller fragments without spin. Its barriers differed from our DFT code's by a mean 0.004 eV (0.6% of their mean size), and by at most 0.03."], "outcome": "The top is a saddle that was converged on DFT's forces, with a negative curvature along its mode. DFT relaxations from its two sides gave the structures before and after it. Those could stop at 0.05 eV/Å, so either may be a shelf and no true minimum.", "top_above_the_reactants_eV": {"rev-vdW-DF2": 1.23, "r²SCAN+rVV10": 1.21, "optB88-vdW": 1.28, "RPBE": 1.53, "range": "0.32 eV, 24% of their mean size (0.07 eV without RPBE)"}, "reaction_energy_eV": {"rev-vdW-DF2": 0.17, "r²SCAN+rVV10": 0.05, "optB88-vdW": 0.2, "RPBE": 0.38, "range": "0.33 eV, 165% of their mean size (0.15 eV without RPBE)", "signs": "agree"}, "rates": {"about": "By transition-state theory, at kT/h over the highest in free energy of the top and the two sides, with no tunnelling, diffusion or count of equivalent paths. Where two fragments meet, a constant is per site, and is to be multiplied by both coverages. The adsorbate's atoms vibrate harmonically on a rigid slab, with imaginary modes and those under 50 cm⁻¹ raised to that, which understates the entropy of what is loosely bound.", "°C": [200, 300, 400], "forward": {"rev-vdW-DF2_zero_point_change_to_the_top_eV": -0.09, "rev-vdW-DF2_prefactor_over_the_top_at_300_°C_per_s": "3.5e+12", "log10_rate_constant_per_s": {"rev-vdW-DF2": [0.3, 2.5, 4.1], "r²SCAN+rVV10": [0.6, 2.7, 4.2], "optB88-vdW": [-0.2, 2.1, 3.7], "RPBE": [-2.9, -0.1, 1.8], "range": [3.5, 2.8, 2.4], "range_without_RPBE": [0.8, 0.6, 0.5]}}, "backward": {"rev-vdW-DF2_zero_point_change_to_the_top_eV": -0.03, "rev-vdW-DF2_prefactor_over_the_top_at_300_°C_per_s": "6.0e+12", "log10_rate_constant_per_s": {"rev-vdW-DF2": [1.8, 3.8, 5.1], "r²SCAN+rVV10": [0.8, 2.9, 4.4], "optB88-vdW": [1.6, 3.6, 5.0], "RPBE": [0.8, 2.9, 4.4], "range": [1.0, 0.9, 0.7], "range_without_RPBE": [1.0, 0.9, 0.7]}}}, "in_rev-vdW-DF2": {"apart": {"CH2C(O)CHC(O)O*": "C to 1 Pt (×2); O to 1 Pt (×2)", "CH2C(O)CHCO*": "C to 1 Pt (×3); O to 1 Pt", "O*": "O to 3 Pt"}, "along_the_path": {"before": {"eV_against_the_top_on_the_structures_mesh": -0.9, "parting_C8–O10_Å": 1.35, "bonded": "C to 1 Pt (×2); O to 1 Pt; O to 2 Pt"}, "top": {"eV_against_the_top_on_the_structures_mesh": 0.0, "parting_C8–O10_Å": 1.81, "bonded": "C to 1 Pt (×3); O to 1 Pt; O to 3 Pt"}, "after": {"eV_against_the_top_on_the_structures_mesh": -0.57, "parting_C8–O10_Å": 2.58, "bonded": "C to 1 Pt (×3); O to 1 Pt; O to 3 Pt"}}, "at_the_top": {"bonds_to_the_slab_Å": {"C1–Pt(s)": [2.13], "O5–Pt(s)": [2.15], "C6–Pt(s)": [2.11], "C8–Pt(s)": [2.24], "O10–Pt(s)": [2.04, 2.19, 2.28]}, "own_bonds_Å": {"C1–C4": 1.47, "C4–O5": 1.28, "C4–C6": 1.49, "C6–C8": 1.51, "C8–O9": 1.19}, "bader_charge_e": -0.79, "bader_charges_e": {"C1": -0.06, "C4": 0.78, "O5": -1.03, "C6": -0.05, "C8": 1.12, "O9": -1.04, "O10": -0.73}, "work_function_eV": {"clean": 5.95, "with_it": 5.68}, "d_band_centre_of_the_bonded_atoms_when_clean_eV": -2.18, "largest_move_of_a_slab_atom_Å": 0.17, "wavenumbers_cm-1": "361i 105 121 131 214 233 257 289 324 379 409 420 500 540 617 670 763 831 891 903 993 1004 1114 1244 1359 1408 1781 2989 2998 3069", "structure_Å": "C1 0.00 0.00 2.23; H2 -0.82 0.64 2.57; H3 0.96 0.21 2.72; C4 -0.30 -1.44 2.17; O5 0.67 -2.28 2.15; C6 -1.70 -1.94 2.03; H7 -2.47 -1.43 2.62; C8 -1.75 -3.45 2.15; O9 -1.44 -4.16 3.04; O10 -3.22 -4.07 1.29; Pt(s) 0.33 0.36 0.16; Pt(s) 0.83 -2.47 0.01; Pt(s) -1.94 -1.32 0.03; Pt(s) -1.42 -4.12 0.04; Pt(s) -3.84 -5.87 0.03; Pt(s) -4.24 -2.86 0.01"}}, "run_times": ["a search for a fragment's poses with the learned potential PET-MAD (86 atoms): 1,010 s on 16 vCPUs (Intel Xeon).", "a search for a step's saddles with the learned potential PET-MAD (86 atoms): 1,586 s on 16 vCPUs (AMD EPYC).", "rev-vdW-DF2 search for a saddle and its ends in our DFT code, with the learned potential PET-MAD choosing the steps (86 atoms): 792 s on 16 vCPUs (AMD EPYC).", "rev-vdW-DF2 relaxation of a slab in our DFT code (76 atoms): 85 s on 16 vCPUs (Intel Xeon).", "rev-vdW-DF2 single point on a slab in our DFT code, with a search for lower electronic states, 3 runs (76 to 86 atoms): 46 to 661 s each on 16 vCPUs (AMD EPYC, Intel Xeon).", "r²SCAN+rVV10 single point on a slab in our DFT code, with a search for lower electronic states, 2 runs (76 to 86 atoms): 208 to 307 s each on 16 vCPUs (AMD EPYC, Intel Xeon).", "optB88-vdW single point on a slab in our DFT code, with a search for lower electronic states, 2 runs (76 to 86 atoms): 71 to 92 s each on 16 vCPUs (AMD EPYC).", "RPBE single point on a slab in our DFT code, with a search for lower electronic states, 2 runs (76 to 86 atoms): 78 to 92 s each on 16 vCPUs (AMD EPYC, Intel Xeon).", "searches for saddles and their ends with a learned potential, and not DFT (86 atoms): 26 s on one shared H100.", "rev-vdW-DF2 force constants of an adsorbate by finite differences in our DFT code, 2 runs (86 atoms): 632 to 940 s each on 16 vCPUs (AMD EPYC)."]}